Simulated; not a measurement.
{"formula": "CaMg2As2", "space_group": "P-3m1", "property": "core-level shift in X-ray photoemission", "of": {"line": "As 3d", "reference": "arsenic, in space group 166"}, "method": {"name": "r²SCAN without spin–orbit coupling, with a core electron taken out of one atom in a supercell of 45 atoms, and the valence electrons relaxed (ΔSCF). Our own script subtracts the reference crystal's result", "program": "VASP 6.6.1, with our DFT code and pydefect 0.10.1 for a charged supercell's images", "known_error": "In our tests on 31 lines of mostly covalent crystals with a gap and no oxygen or halogen, it missed the measured shifts by 0.3 eV on average, usually too high, and by about 0.9 in diamond, AlN and ZnS, while in ionic oxides most shifts were about 1 eV too high."}, "notes": ["The hole leaves the supercell charged. The screening part includes a correction of +0.26 eV for its periodic images, with the electrons' permittivity of 7.6 to 7.9 that our DFT code gives in r²SCAN.", "Counted from the valence band's top, as the known error's measurements of such crystals are too, a shift tells as much of that top as of the atom's charge. Counted from the Fermi level, as most spectra are, the line would lie higher by up to that top's real distance from the conduction band. The top is r²SCAN's, whose error differs between kinds of state, so a small shift between two crystals with unlike tops may be the functional's.", "A positive shift is a higher binding energy than the reference's. The initial-state part is from the level's depth in the ground state, and the screening part is positive where the hole is screened less well than in the reference. Satellites, vibrations and surfaces are left out.", "The level's depth is from the crystal's own cell, and the screening part from two runs of the supercell with the same settings, with the hole and without. There the hole's atom is a species of its own, and the others may have softer PAW files.", "The reference was calculated at its measured structure.", "The remaining notes are on the crystal's structure and ground state.", "The gap in r²SCAN is typically 20 to 30% too narrow, by our tests."], "caution": "Some of these results are doubtful; see the notes after them.", "values": {"binding_energy_from_the_valence_band_top_eV": 39.65, "binding_energy_shift_eV": -2.05, "initial_state_part_eV": -2.63, "screening_part_eV": 0.58, "counted_from": "the valence band's top", "reference_counted_from": "the Fermi level"}, "structure": {"cell": {"a": 4.347, "c": 7.116}, "sites": [["Ca", "1a", 0, 0, 0], ["Mg", "2d", "1/3", "2/3", 0.3662], ["As", "2d", "1/3", "2/3", 0.7493]], "relaxed_in": "r²SCAN", "starting_structure": "a measured one from the Crystallography Open Database"}, "ground_state": {"method": "r²SCAN", "program": "our DFT code", "energy_above_hull_meV_per_atom": 0, "magnetic_order": "none"}, "notes_on_the_results": {"notes": ["In the supercell of the reference, arsenic, the hole raises the Fermi level by 0.2 eV, so these energies may all be too low by up to that much."]}, "run_times": {"this_property": ["Our DFT code, r²SCAN DFPT permittivity and Born charges with their ground state (5 atoms, 196 k-points, 256-point k-mesh for the field's response in a reduced basis): 63 s on 4 vCPUs (AMD EPYC).", "pydefect, image-charge correction: 2 s on 4 vCPUs (AMD EPYC).", "Its runs, timed or not, include those on its reference."]}}